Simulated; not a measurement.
{"formula": "Li2BeSiTe4", "space_group": "I-4", "property": "band gap", "method": {"name": "HSE06, without phonons or spin–orbit coupling, but for the values that name the coupling", "program": "dft", "known_error": "In our tests on 150 semiconductors to which it gave 1 to 4 eV, HSE06 missed the measured gap by 0.3 eV on average, and was up to about 1 eV too narrow in ionic ones."}, "notes": ["The change that spin–orbit coupling makes to the gap is from HSE06 made self-consistent with it.", "In our tests on 16 gaps under 4 eV, HSE06 with the coupling was 0.2 eV narrower than measured on average, and it can be 1 eV narrower in an ionic crystal.", "Coordinates of k are in the reciprocal axes of the conventional cell."], "values": {"band_gap_eV": 2.14, "gap_type": "indirect", "valence_top_at": "Γ", "conduction_bottom_at": "zone-boundary point k = (0, 0, 1)", "least_direct_gap_eV": 2.61, "least_direct_gap_at": "Γ", "band_gap_with_spin_orbit_eV": 1.93, "least_direct_gap_with_spin_orbit_eV": 2.39}, "structure": {"cell": {"a": 6.278, "c": 10.99}, "sites": [["Li", "2a", 0, 0, 0], ["Li", "2c", 0, 0.5, 0.25], ["Be", "2b", 0, 0, 0.5], ["Si", "2d", 0, 0.5, 0.75], ["Te", "8g", 0.2149, 0.2483, 0.6195]], "relaxed_in": "r²SCAN+rVV10", "starting_structure": "a calculated one from the Alexandria database"}, "ground_state": {"method": "r²SCAN+rVV10", "program": "dft", "energy_above_hull_meV_per_atom": 7, "band_gap_eV": 1.72, "band_gap_with_spin_orbit_eV": 1.53, "magnetic_order": "none"}, "run_times": {"this_property": ["HSE06 single point with band energies, 2 runs (8 atoms): 8 s (16 k-points, bands at 1 k-point) and 27 s (4×4×4 k-mesh, bands at 3 k-points) on 16 vCPUs (Intel Xeon).", "HSE06+SOC single point with band energies (8 atoms, 16 k-points, bands at 1 k-point): 31 s on 16 vCPUs (AMD EPYC).", "Together these used 18 vCPU-minutes."]}}